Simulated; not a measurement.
{"formula": "Sr2La2MgRu3O12", "space_group": "P2_1/c", "property": "Mössbauer parameters", "of": {"nucleus": "99Ru"}, "method": {"name": "r²SCAN", "program": "dft", "known_error": "In our tests its isomer shifts missed 11 measured ones by 0.06 mm/s on average, of a range of 1.9."}, "notes": ["The parameters are for atoms at rest. Velocities are for the γ ray of 89.4 keV. The coupling is eQVzz, for the excited level's tabulated quadrupole moment Q of +231 mb (Stone, IAEA, INDC(NDS)-0833, 2021). A site's number counts its element's sites in the structure's order.", "The hyperfine field rests on the calculated magnetic order, leaves out its orbital and dipolar parts, which can be as large, and isn't given as a value. In our tests on two oxides, with parallel spins, it was 0.9 and 2.9 times the measured one.", "The isomer shift is against Ru metal, from the density at the nucleus by a straight line that is fitted to the measured shifts of 11 sites. Four of those are complex ions, which we calculated in salts of our own choice. We haven't compared this nucleus's calculated couplings with measured ones.", "The gradients are those of the magnetic state, whose order, uneven filling of the orbitals or slight distortion can give a site a gradient or an asymmetry that the structure's symmetry forbids.", "The gradient at Ru depends on how its open d shell is filled, which spin–orbit coupling, left out here, can change. In our tests on four salts of Fe with nearly degenerate d orbitals, the splittings were mostly 1.6 to 3 times too large.", "The remaining notes are on the crystal's structure and ground state.", "Without a U, r²SCAN can turn an insulating oxide or halide with moments into a metal.", "r²SCAN can give a metal moments that are too large, or that the real one lacks, and can choose the wrong order."], "caution": "Some of these results are doubtful; see the notes after them.", "values": {"sites": {"Ru1": {"isomer_shift_mm_per_s": -0.32, "quadrupole_coupling_mm_per_s": null, "contact_hyperfine_field_T": null}, "Ru2": {"isomer_shift_mm_per_s": -0.33, "quadrupole_coupling_mm_per_s": -0.27, "Vzz_1e21_V_per_m2": -3.48, "asymmetry": 0.58, "Vzz_axis": "at 21° to its shortest bond (to O)", "contact_hyperfine_field_T": null}}, "mean_isomer_shift_mm_per_s": -0.32}, "structure": {"cell": {"a": 15.864, "b": 5.547, "c": 5.557, "beta": 90.22}, "sites": [["Sr", "4e", 0.3764, 0.0043, 0.4706], ["La", "4e", 0.1163, 0.5076, 0.0321], ["Mg", "2a", 0, 0, 0], ["Ru", "2b", 0.5, 0, 0], ["Ru", "4e", 0.2517, 0.0046, 0.9974], ["O", "4e", 0.0154, 0.7009, 0.7999], ["O", "4e", 0.1301, 0.0662, 0.9871], ["O", "4e", 0.2303, 0.7163, 0.7813], ["O", "4e", 0.2674, 0.2154, 0.7141], ["O", "4e", 0.3767, 0.5598, 0.5051], ["O", "4e", 0.4841, 0.2196, 0.7196]], "relaxed_in": "r²SCAN", "starting_structure": "a calculated one from the Alexandria database"}, "ground_state": {"method": "r²SCAN", "program": "dft", "energy_above_hull_meV_per_atom": 20, "magnetic_order": "ferromagnetic", "kind_of_order_is_decided_in_this_method": false}, "notes_on_the_results": {"notes": ["At Ru1 the quadrupole coupling comes out as 0.11 mm/s in size. That isn't given as a value, since a coarser mesh of k-points changes it by 0.03 mm/s.", "At Ru1 the calculation gives a contact hyperfine field of −31.8 T, counted as positive along the crystal's net spin moment.", "At Ru2, a coarser mesh of k-points changes the quadrupole coupling by 0.02 mm/s.", "At Ru2 the calculation gives a contact hyperfine field of −30.5 T, counted as positive along the crystal's net spin moment.", "By Löwdin's projections, Ru2's d orbitals hold 6.26 electrons, and dxy + dx²−y² − (dxz + dyz)/2 − dz² is −0.02, with z along the axis of Vzz. These counts move charge from anions to cations, so they compare only between sites with like neighbours, and to about 0.03 electron. A positive imbalance makes Vzz more positive, but uneven p orbitals, which aren't counted, often outweigh it.", "The remaining notes are on the crystal's structure and ground state.", "Another structure of this formula, one from the Materials Project in space group P1, lies 16 meV per atom below the crystal.", "The magnetic order is undecided, since the lowest states are too close to rank with confidence.", "The ground state leaves out spin–orbit coupling, which is strong on Ru, and can change or remove the moments, and with them the order and any gap."]}, "run_times": {"this_property": ["r²SCAN single point with electric field gradients, 2 runs (40 atoms, spin-polarised): 99 s (112 k-points) and 2.8 min (196 k-points) on 16 vCPUs (Intel Xeon).", "r²SCAN single point (40 atoms, 196 k-points, spin-polarised): 3.8 min on 16 vCPUs (Intel Xeon).", "Together these used 2.2 vCPU-hours."]}}